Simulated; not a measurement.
{"formula": "RaLaNiRuO6", "space_group": "I-4", "property": "magnetic ground state among collinear orders", "method": {"name": "r²SCAN+U (U = 2.4 eV on Ni)", "program": "dft", "known_error": "On oxides and halides with a U in our tests, it told rightly whether a magnet has a net moment or is an antiferromagnet in 158 of 184, missed measured ordered moments by 0.3 μB on average, and gave an order to 10 of 11 that really have none."}, "notes": ["The moments are spins alone, and a site's is that within a sphere whose radius is about 0.4 of its atom's shortest bond. That holds only a third to three quarters of a 4d or 5d ion's spin.", "A label such as O1 counts that element's sites, in the structure's order.", "The values with spin–orbit coupling rest on a further run, with no atom moved and the spins started along c. All the others leave it out.", "Nearly all the compounds of Ra from which the hull is built are copies of like elements' compounds, so a missing competing phase is likelier than usual.", "The magnetic orders were compared without spin–orbit coupling, which is strong on Ru, and can change which is lowest."], "caution": "Some of these results are doubtful; see the notes after them.", "structure": {"cell": {"a": 5.628, "c": 8.135}, "sites": [["Ra", "2a", 0, 0, 0], ["La", "2b", 0, 0, 0.5], ["Ni", "2c", 0, 0.5, 0.25], ["Ru", "2d", 0, 0.5, 0.75], ["O", "4f", 0, 0.5, 0.5082], ["O", "8g", 0.2007, 0.2151, 0.73]], "relaxed_in": "r²SCAN+U (U = 2.4 eV on Ni)", "starting_structure": "a guess, made by putting other elements into another crystal's structure, with its cell estimated from like compounds, by learned potentials and a fit to DFT's volumes"}, "values": {"magnetic_order": "antiferromagnetic", "kind_of_order_is_decided_in_this_method": true, "net_moment_μB_per_formula_unit": 0.0, "site_moments_μB": {"Ni": [1.7, -1.7], "Ru": [1.53, -1.53], "O1": [0.17, -0.17], "O2": [0.15, -0.15, 0.09, -0.09]}, "with_spin_orbit": {"sizes_of_spin_moments_μB": {"Ni": 1.7, "Ru": 1.52, "O": 0.14}}, "without_it_on_the_same_k_points": {"sizes_of_spin_moments_μB": {"Ni": 1.7, "Ru": 1.53, "O": 0.14}}, "list_of_orders": [{"order": "spins opposed in all of the Ni–Ru pairs at 3.98 Å and none at 4.06 Å", "energy_meV_per_magnetic_atom": -14.4}, {"order": "the ground state's order (spins opposed in half of the Ni–Ru pairs at 3.98 Å and none at 4.06 Å)", "energy_meV_per_magnetic_atom": -14.0}, {"order": "spins opposed in half of the Ni–Ru pairs at 3.98 Å and half at 4.06 Å", "energy_meV_per_magnetic_atom": -6.7}, {"order": "parallel spins", "energy_meV_per_magnetic_atom": 0}, {"order": "Ni opposed to Ru (spins opposed in all of the Ni–Ru pairs at 3.98 Å and all at 4.06 Å)", "energy_meV_per_magnetic_atom": 20}]}, "ground_state": {"method": "r²SCAN+U", "program": "dft", "energy_above_hull_meV_per_atom": 44}, "notes_on_the_results": {"notes": ["By their coarse meshes of k-points, the list's energies can be several meV off.", "Spins are opposed in half of the Ni–Ru pairs at 3.98 Å and in none at 4.07 Å. The spins form alternating (110) layers, 4.0 Å apart. The pairs that O bridges at over 140° are Ni–O–Ru at 3.98 Å (159°), half opposed; and Ni–O–Ru at 4.07 Å (180°), all parallel.", "This is the lowest state found from 14 collinear starts. The list's distances and energies, per Ni or Ru atom, are from rougher runs with fewer k-points, on the structure relaxed from parallel spins. With the two compared states relaxed and with the full k-points, this state lies 17.6 meV per Ni or Ru atom below parallel spins. The order that is lowest in the list has no final run to set against this one, so the pattern of the opposed spins is in doubt. The list leaves out further states, from +10.7 up.", "By our own fit to the orders' energies, the couplings compete. So a non-collinear order, which this search leaves out, is likely to be lower.", "In its magnetic order, a distortion shifts atoms by up to 0.02 Å, which is averaged out in the structure that is given. Before that averaging, Ni has 6 O (5 at 2.08 and 1 at 2.12 Å).", "The crystal has moments on Ru, which has no U, and in our tests on such compounds the gap in r²SCAN+U was typically a third of HSE06's."]}}